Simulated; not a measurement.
{"formula": "Fe8As", "space_group": "I4/mmm", "property": "orbital make-up of the electronic states", "method": {"name": "r²SCAN, with Löwdin's projections of the states", "program": "our DFT code", "known_error": "In our tests on 61 crystals, our DFT code and VASP agreed within 0.05 eV on a centre and 1 point on a share nine times in ten, but another choice of orbitals often changes a share by 10 to 60% of itself, and typically moves a centre by 0.1 eV, or by 0.3 for an early metal's d and 0.7 for a metal's p."}, "notes": ["Our DFT code projects the states on free atoms' orbitals, made orthogonal by Löwdin's method, and our own script averages over energy, so counts and shares are approximate.", "A shell's centre is the mean energy of the middle 80% of its filled states, over all its element's atoms, and its marks are the means around their 10% and 90% points. Its count includes its share of the bonds, so a formally empty shell has one too.", "Energies are from the Fermi level, and states are counted down to −12 eV, or −17 for As 4s and As 4p. A shell may have gaps between its marks, so its centre is a mean and needn't be a level. Weight in a distant band can pull a mark far out, and the centre too.", "Densities of states are of both spins, and are converged to about 5%, except beside narrow peaks and in dips. Those at the Fermi level are averaged over about 0.1 eV, so beside a steep edge they take in its tail.", "The rest of the states lies in shells that aren't named, such as most elements' outer s, or in no orbital, as between the atoms. Most metals' empty p shells aren't projected on, so their neighbours' counts and shares take in part of that weight.", "The remaining notes are on the crystal's structure and ground state.", "r²SCAN puts the magnetic metals Cr, Fe and Co too low in energy beside many of their compounds, so one that has been made can seem unstable, most of all where that element is among its competing phases.", "r²SCAN can give a metal moments that are too large, or that the real one lacks, and can choose the wrong order."], "structure": {"cell": {"a": 7.41, "c": 3.99}, "sites": [["Fe", "8h", 0.3345, 0.3345, 0], ["Fe", "8i", 0.332, 0, 0], ["As", "2a", 0, 0, 0]], "relaxed_in": "r²SCAN", "starting_structure": "a calculated one from the Alexandria database"}, "values": {"filled_shells": {"Fe 3d": {"electrons_per_atom": 6.8, "centre_eV": -2.65, "lower_mark_eV": -4.7, "upper_mark_eV": -0.8}, "As 4s": {"electrons_per_atom": 1.7, "centre_eV": -12.66, "lower_mark_eV": -13.5, "upper_mark_eV": -5.1}, "As 4p": {"electrons_per_atom": 4.0, "centre_eV": -5.47, "lower_mark_eV": -7.5, "upper_mark_eV": -1.7}}, "states_at_the_fermi_level_per_eV_per_atom": 0.61, "mean_states_per_eV_per_atom_in_ranges_from_the_fermi_level": {"−1.5 to 0 eV": 0.97, "−0.3 to 0 eV": 0.72, "0 to 0.3 eV": 0.64, "0 to 1.5 eV": 0.7}, "shares_at_the_fermi_level_percent": {"Fe 3d": 80, "As 4p": 5, "As 4s": 1, "the rest": 14}, "states_at_the_fermi_level_per_eV_per_atom_of_its_element": {"Fe 3d": 0.55, "As 4s": 0.038, "As 4p": 0.26}}, "ground_state": {"method": "r²SCAN", "program": "our DFT code", "energy_above_hull_meV_per_atom": 84, "magnetic_order": "ferromagnetic"}, "notes_on_the_results": {"notes": ["Within 1.5 eV of the Fermi level the density of states, per eV and atom and averaged over about 0.1 eV, is highest (1.45) at the lower end of that range. Within 1.5 eV of the Fermi level it is lowest (0.39) at +0.60 eV."]}, "run_times": {"this_property": ["Our DFT code, r²SCAN single point with density of states (9 atoms, 10×10×10 k-mesh, 19×19×19 k-mesh for the density of states, spin-polarised): 79 s on 16 vCPUs (AMD EPYC)."]}}